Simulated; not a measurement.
{"formula": "Mg3AsN", "space_group": "Pm-3m", "property": "Seebeck coefficient against doping and temperature", "of": {"carriers": "holes"}, "method": {"name": "Boltzmann equation at a constant relaxation time, on HSE06's bands with spin–orbit coupling, as our own script fitted them to its levels and r²SCAN's", "program": "The DFT code and BoltzTraP2 26.3.1", "known_error": "In our only tests with gaps over 1 eV in r²SCAN, on three oxides and TiCoSb, whose gaps reach 2.2 eV, it fell short of all 14 measured coefficients, typically by a third."}, "notes": ["BoltzTraP2 interpolated the bands from 135 k-points that symmetry leaves distinct, and misses further points near the edges by about 1 meV.", "Each mass is that of one parabolic band with as many holes and the same conductivity or Seebeck coefficient.", "While one sign of carrier conducts, the coefficient depends on how the relaxation time changes with energy, and not on its length. The second set of values has scattering in proportion to the density of states, which in doped crystals missed measurements by more, nearly always falling short, and sometimes had the wrong sign.", "Doping only moves the Fermi level in the static crystal's bands, which is crude at 10²¹ per cm³. Phonon drag and polarons are left out, and whether the crystal can be so doped or so heated isn't calculated.", "The remaining notes are on the crystal's structure and ground state.", "The gap in r²SCAN is typically 20 to 30% too narrow, by our tests."], "structure": {"cell": {"a": 4.204}, "sites": [["Mg", "3c", 0, 0.5, 0.5], ["As", "1a", 0, 0, 0], ["N", "1b", 0.5, 0.5, 0.5]], "relaxed_in": "r²SCAN", "starting_structure": "a calculated one from the Materials Project"}, "values": {"net_doping_per_cm3": [1e+18, 1e+19, 1e+20, 1e+21], "seebeck_coefficient_microvolt_per_K": {"300 K": [455, 261, 102, 41], "600 K": [561, 365, 186, 85], "900 K": [640, 442, 257, 133]}, "seebeck_coefficient_with_scattering_by_density_of_states_microvolt_per_K": {"300 K": [395, 205, 54, 12], "600 K": [488, 292, 114, 23], "900 K": [549, 352, 165, 39]}, "conductivity_over_relaxation_time_1e18_per_ohm_m_s": {"300 K": [0.053, 0.52, 4.5, 32], "600 K": [0.045, 0.44, 4.1, 32], "900 K": [0.039, 0.39, 3.7, 31]}, "fermi_level_below_the_valence_band_top_eV": {"300 K": [-0.07, -0.01, 0.09, 0.33], "600 K": [-0.21, -0.08, 0.06, 0.31], "900 K": [-0.37, -0.19, 0.0, 0.28]}, "conductivity_mass_in_electron_masses": {"300 K": [0.53, 0.54, 0.62, 0.87], "600 K": [0.63, 0.64, 0.69, 0.89], "900 K": [0.72, 0.72, 0.76, 0.91]}, "seebeck_mass_in_electron_masses": {"300 K": [0.74, 0.74, 0.8, 1.4], "600 K": [0.84, 0.85, 0.92, 1.5], "900 K": [1.0, 1.0, 1.1, 1.7]}, "highest_power_factor_over_relaxation_time_1e10_W_per_m_K2_s": {"300 K": 5.5, "600 K": 23, "900 K": 54}, "doping_at_that_power_factor_per_cm3": {"300 K": 1e+21, "600 K": 1e+21, "900 K": 1e+21}, "seebeck_coefficient_at_that_power_factor_microvolt_per_K": {"300 K": 41, "600 K": 85, "900 K": 133}, "with_a_coefficient_of_at_least_100_microvolt_per_K": {"highest_power_factor_over_relaxation_time_1e10_W_per_m_K2_s": {"300 K": 4.9, "600 K": 20}, "doping_at_that_power_factor_per_cm3": {"300 K": 5e+19, "600 K": 6e+20}, "seebeck_coefficient_at_that_power_factor_microvolt_per_K": {"300 K": 137, "600 K": 100}}, "gap_of_these_bands_eV": 2.24}, "ground_state": {"method": "r²SCAN", "program": "dft", "energy_above_hull_meV_per_atom": 0, "magnetic_order": "none"}, "notes_on_the_results": {"notes": ["The bands are r²SCAN's, corrected by a fit to HSE06's own levels at 50 k-points. Near the edges the fit misses a point that is left out of it by about 1 meV, on average.", "The bands have a gap of 2.24 eV, against a gap of 2.01 eV in r²SCAN with spin–orbit coupling.", "Within 0.3 eV of their top, the valence bands have maxima at Γ (one valley, shared by 2 bands) and at Γ (one valley, 0.23 eV lower).", "The highest power factor is sought among the dopings of 10¹⁷ to 10²¹ per cm³ that give the coefficient the carriers' own sign, and leave the Fermi level within 0.5 eV of the gap. At 300, 600 and 900 K it is still rising at one of those limits. At 300 and 600 K its coefficient is under 100 μV/K in size, so the carriers' own conduction of heat would leave a poor thermoelectric."]}, "run_times": {"this_property": ["r²SCAN+SOC single point with band energies, 6 runs (5 atoms, 128 k-points): from 6 s (bands at 10 k-points) to 12 s (bands at 49 k-points) on 4 vCPUs, summing to 56 s.", "Gaussian-process model of a hybrid's correction to the bands, 3 runs: 1 to 2 s each on 4 vCPUs (AMD EPYC), summing to 4 s.", "HSE06+SOC single point with band energies, 2 runs (5 atoms, 5×5×5 k-mesh, light settings): 28 s (bands at 22 k-points) and 28 s (bands at 18 k-points) on 16 vCPUs (AMD EPYC).", "BoltzTraP2, band interpolation and Boltzmann transport (5 atoms, 6 bands, 135 irreducible k-points): 11 s on 4 vCPUs (AMD EPYC).", "BoltzTraP2, band interpolation and search for valleys (5 atoms, 6 bands, 135 irreducible k-points): 10 s on 4 vCPUs (AMD EPYC).", "Together these used 20 vCPU-minutes."]}}